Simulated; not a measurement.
{"formula": "Na2BiSnBr8", "space_group": "P2/m", "property": "magnetic ground state among collinear orders", "method": {"name": "r²SCAN+rVV10", "program": "dft", "known_error": "On insulators without a U in our tests, it told rightly whether a magnet has a net moment or is an antiferromagnet in 124 of 135, missed measured ordered moments by 0.4 μB on average, and gave an order to 9 of 22 that really have none. Its competing phases and elements may have used any of our builds. Put on one zero, their energies agreed within 0.13 meV per atom in nine of ten, but about one magnetic run in fifty ended in another state."}, "notes": ["The moments are spins alone, and a site's is that within a sphere whose radius is about 0.4 of its atom's shortest bond.", "A label such as Br2 counts that element's sites, in the structure's order.", "The values with spin–orbit coupling rest on a further run, with no atom moved and the spins started along c. All the others leave it out.", "Without spin–orbit coupling, the gap in r²SCAN+rVV10 of a compound of Pb, Bi or Po can be far wider than the real one, as it is in PbTe and Bi₂Te₃."], "caution": "Some of these results are doubtful; see the notes after them.", "structure": {"cell": {"a": 6.533, "b": 8.474, "c": 6.88, "beta": 93.33}, "sites": [["Na", "2i", 0, 0.2506, 0], ["Bi", "1g", 0.5, 0, 0.5], ["Sn", "1h", 0.5, 0.5, 0.5], ["Br", "2m", 0.2498, 0, 0.1528], ["Br", "2n", 0.2521, 0.5, 0.1676], ["Br", "4o", 0.2591, 0.2556, 0.6505]], "relaxed_in": "r²SCAN+rVV10", "starting_structure": "a calculated one from the Alexandria database"}, "values": {"magnetic_order": "antiferromagnetic", "kind_of_order_is_decided_in_this_method": true, "net_moment_μB_per_formula_unit": 0.0, "site_moments_μB": {"Sn": [0.2, -0.2], "Br2": [0.1, -0.1], "Br3": [0.06, -0.06]}, "with_spin_orbit": {"sizes_of_spin_moments_μB": {"Sn": 0.2}}, "without_it_on_the_same_k_points": {"sizes_of_spin_moments_μB": {"Sn": 0.2}}, "list_of_orders": [{"order": "the ground state's order (spins opposed in all of the Sn–Sn pairs at 6.53 Å, none at 6.88 Å and all at 8.47 Å)", "energy_meV_per_magnetic_atom": -32}, {"order": "spins opposed in none of the Sn–Sn pairs at 6.53 Å, all at 6.88 Å and all at 8.47 Å", "energy_meV_per_magnetic_atom": -29}, {"order": "spins opposed in none of the Sn–Sn pairs at 6.53 Å, all at 6.88 Å and none at 8.47 Å", "energy_meV_per_magnetic_atom": -25}, {"order": "spins opposed in all of the Sn–Sn pairs at 6.53 Å, none at 6.88 Å and none at 8.47 Å", "energy_meV_per_magnetic_atom": -25}, {"order": "parallel spins", "energy_meV_per_magnetic_atom": 0}]}, "ground_state": {"method": "r²SCAN+rVV10", "program": "dft", "energy_above_hull_meV_per_atom": 72}, "notes_on_the_results": {"notes": ["By their coarse meshes of k-points, the list's energies can be several meV off.", "Spins are opposed in all of the Sn–Sn pairs at 6.53 Å and in none at 6.88 Å. The spins form alternating (110) layers, 5.2 Å apart.", "This is the lowest state found from nine collinear starts. The list's distances and energies, per Sn, are from rougher runs with fewer k-points, on the structure relaxed from parallel spins. With the full k-points, and relaxed only where that promised a gain, this state lies 30 meV per Sn below parallel spins. Relaxing this order promised next to no gain, so its structure is the one to which the parallel start relaxed. The list leaves out further states, from −2.8 up."]}}